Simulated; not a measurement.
{"formula": "Ba2SmSbO6", "space_group": "Fm-3m", "property": "Seebeck coefficient against doping and temperature", "of": {"carriers": "holes"}, "method": {"name": "Boltzmann equation at a constant relaxation time, on HSE06's bands without spin–orbit coupling, as our own script fitted them to its levels and r²SCAN's", "program": "Our DFT code and BoltzTraP2 26.3.1", "known_error": "In our only tests with gaps over 1 eV in r²SCAN, on three oxides and TiCoSb, whose gaps reach 2.2 eV, it fell short of all 14 measured coefficients, typically by a third. Those tests were with spin–orbit coupling."}, "notes": ["BoltzTraP2 interpolated the bands from 68 k-points that symmetry leaves distinct, and misses further points near the edges by about 1 meV.", "Each mass is that of one parabolic band with as many holes and the same conductivity or Seebeck coefficient.", "While one sign of carrier conducts, the coefficient depends on how the relaxation time changes with energy, and not on its length. The second set of values has scattering in proportion to the density of states, which in doped crystals missed measurements by more, nearly always falling short, and sometimes had the wrong sign.", "Doping only moves the Fermi level in the static crystal's bands, which is crude at 10²¹ per cm³. Phonon drag and polarons are left out, and whether the crystal can be so doped or so heated isn't calculated.", "The remaining notes are on the crystal's structure and ground state.", "Sm is calculated as trivalent, with its 4f electrons held in the core, so their moment and levels are left out. Its PAW file is pslibrary's, regenerated with an added f projector that was set by agreement with VASP.", "Sm's empty 4f level may really lie below the conduction band, and narrow the gap.", "The gap in r²SCAN is usually too narrow, unless a real 4f level lies inside it.", "The ground state's values with spin–orbit coupling are our DFT code's without it, plus the changes that VASP finds in r²SCAN, since our DFT code can't add it with our PAW files that hold 4f electrons in the core."], "caution": "Some of these results are doubtful; see the notes after them.", "values": {"net_doping_per_cm3": [1e+18, 1e+19, 1e+20, 1e+21], "seebeck_coefficient_microvolt_per_K": {"300 K": [750, 552, 355, 167], "600 K": [821, 623, 425, 228], "900 K": [857, 659, 460, 263]}, "seebeck_coefficient_with_scattering_by_density_of_states_microvolt_per_K": {"300 K": [703, 505, 311, 143], "600 K": [797, 599, 402, 210], "900 K": [838, 640, 441, 245]}, "conductivity_over_relaxation_time_1e18_per_ohm_m_s": {"300 K": [0.013, 0.13, 1.3, 12], "600 K": [0.012, 0.12, 1.2, 12], "900 K": [0.011, 0.11, 1.1, 11]}, "fermi_level_below_the_valence_band_top_eV": {"300 K": [-0.16, -0.1, -0.04, 0.03], "600 K": [-0.38, -0.26, -0.14, 0.0], "900 K": [-0.61, -0.43, -0.25, -0.06]}, "conductivity_mass_in_electron_masses": {"300 K": [2.2, 2.2, 2.2, 2.3], "600 K": [2.4, 2.4, 2.4, 2.4], "900 K": [2.6, 2.6, 2.6, 2.6]}, "seebeck_mass_in_electron_masses": {"300 K": [7.3, 7.3, 7.3, 7.1], "600 K": [6.3, 6.3, 6.3, 6.1], "900 K": [5.6, 5.6, 5.6, 5.4]}, "highest_power_factor_over_relaxation_time_1e10_W_per_m_K2_s": {"300 K": 34, "600 K": 60, "900 K": 74}, "doping_at_that_power_factor_per_cm3": {"300 K": 1e+21, "600 K": 1e+21, "900 K": 1e+21}, "seebeck_coefficient_at_that_power_factor_microvolt_per_K": {"300 K": 167, "600 K": 228, "900 K": 263}, "gap_of_these_bands_eV": 5.71}, "structure": {"cell": {"a": 8.537}, "sites": [["Ba", "8c", 0.25, 0.25, 0.25], ["Sm", "4a", 0, 0, 0], ["Sb", "4b", 0.5, 0.5, 0.5], ["O", "24e", 0.267, 0, 0]], "relaxed_in": "r²SCAN", "starting_structure": "a measured one from the Crystallography Open Database"}, "ground_state": {"method": "r²SCAN", "program": "our DFT code", "energy_above_hull_meV_per_atom": 0, "magnetic_order_without_4f_moments": "none"}, "notes_on_the_results": {"notes": ["The bands are r²SCAN's, corrected by a fit to HSE06's own levels at 52 k-points. Near the edges the fit misses a point that is left out of it by about 1 meV, on average.", "The bands have a gap of 5.71 eV, against a gap of 4.79 eV in r²SCAN. The 4f electrons of Sm are held in the core. That leaves out their moments, which would scatter the carriers, and their levels, which may lie in the gap and trap them.", "Within 0.3 eV of their top, the valence bands have maxima at Γ (one valley, shared by 3 bands).", "These bands leave out spin–orbit coupling, which our DFT code can't give with the PAW files that we made to hold 4f in the core. It would change the coefficient wherever it splits or moves a band's edge, and may well split the holes', which several bands share. In VASP's r²SCAN, the bands have a gap of 4.77 eV with it, and a gap of 4.78 eV without.", "The highest power factor is sought among the dopings of 10¹⁷ to 10²¹ per cm³ that give the coefficient the carriers' own sign, and leave the Fermi level within 0.5 eV of the gap. At 300, 600 and 900 K it is still rising at one of those limits."]}, "run_times": {"this_property": ["Our DFT code, r²SCAN single point with band energies, 5 runs (10 atoms, 4×4×4 k-mesh): from 5 s (bands at 4 k-points) to 14 s (bands at 63 k-points) on 4 vCPUs (Intel Xeon), summing to 36 s.", "Gaussian-process model of a hybrid's correction to the bands, 3 runs: 1 to 2 s each on 4 vCPUs (Intel Xeon), summing to 4 s.", "Our DFT code, HSE06 single point with band energies, 2 runs (10 atoms, 3×3×3 k-mesh, light settings): 75 s (bands at 20 k-points) and 99 s (bands at 28 k-points) on 16 vCPUs (AMD EPYC).", "BoltzTraP2, band interpolation and Boltzmann transport (10 atoms, 15 bands, 68 irreducible k-points): 6 s on 4 vCPUs (Intel Xeon).", "BoltzTraP2, band interpolation and search for valleys (10 atoms, 15 bands, 68 irreducible k-points): 2 s on 4 vCPUs (Intel Xeon).", "Together these used 50 vCPU-minutes."]}}